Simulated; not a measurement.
{"material": "amorphous Al₅₇Si₄₃ oxide", "nominal_atomic_percent": {"Al": 20.99, "O": 63.17, "Si": 15.84}, "how_its_cells_were_made": "The learned potential PET-MAD-S 1.6 cooled 6 melts of about 101 atoms (starting temperature 3700 to 4400 K) at 82 to 97 K/ps, with its pressure corrected to DFT's, to 45% of their starting temperature, and then to 300 K in a few ps. VASP, in r²SCAN+rVV10 without spin, then relaxed each glass's atoms and volume at 0 K. Springs kept the hot anions from pairing. So fast a quench leaves more disorder than a real glass has, and the composition may really crystallise or unmix.", "cell": "Number 3 of 6. One cell's values scatter about the glass's.", "atoms_in_the_cell": {"Al": 22, "O": 65, "Si": 16}, "structure": {"method": "A learned potential's quench, last relaxed in r²SCAN+rVV10 by our DFT code.", "cubic_cell_side_angstrom": 10.755, "positions_angstrom": {"Al": [[9.9, 4.78, 1.12], [7.84, 7.0, 8.12], [5.33, 1.19, 0.18], [1.67, 3.56, 1.31], [9.47, 8.75, 9.1], [0.1, 5.88, 8.94], [8.34, 10.49, 1.85], [8.07, 1.2, 9.53], [4.72, 5.85, 1.75], [3.83, 6.42, 5.16], [5.26, 4.99, 7.25], [1.25, 1.77, 8.3], [1.86, 8.1, 5.85], [10.21, 9.31, 4.17], [1.65, 0.31, 5.63], [5.14, 6.71, 9.62], [9.94, 4.31, 5.99], [9.26, 2.16, 1.55], [1.18, 5.15, 4.4], [6.17, 9.56, 9.01], [4.93, 4.0, 3.81], [8.15, 0.68, 4.46]], "O": [[10.03, 9.81, 2.41], [3.18, 6.68, 1.38], [7.69, 8.68, 8.81], [3.46, 5.0, 6.25], [10.65, 3.14, 1.34], [0.46, 0.8, 6.91], [7.04, 1.35, 5.55], [3.77, 7.08, 8.67], [8.86, 1.27, 2.97], [10.17, 9.24, 10.57], [9.46, 7.8, 4.1], [9.39, 10.51, 5.36], [5.54, 8.37, 10.3], [5.25, 9.25, 2.29], [4.38, 5.67, 3.64], [6.3, 1.6, 1.65], [7.61, 5.87, 4.21], [10.61, 2.57, 8.87], [8.79, 0.88, 0.43], [6.62, 3.26, 3.86], [8.12, 3.54, 1.56], [6.36, 6.09, 8.47], [4.83, 5.37, 10.7], [5.38, 4.11, 2.04], [1.36, 6.89, 10.0], [9.89, 4.8, 10.09], [10.14, 9.28, 7.59], [3.02, 10.5, 6.5], [5.31, 9.5, 7.49], [1.45, 5.14, 8.17], [0.84, 7.89, 1.64], [5.51, 6.26, 5.94], [10.15, 5.35, 4.48], [7.36, 10.21, 3.47], [6.49, 0.39, 9.74], [8.72, 0.62, 8.0], [2.63, 3.95, 10.66], [1.77, 3.97, 3.28], [2.54, 2.14, 1.92], [8.76, 3.2, 5.47], [8.06, 2.94, 9.35], [1.93, 0.9, 9.57], [9.19, 6.01, 2.09], [1.52, 10.33, 1.04], [1.98, 6.65, 4.8], [6.33, 8.08, 4.43], [3.89, 2.73, 4.23], [1.02, 9.42, 5.0], [2.38, 2.69, 7.39], [7.52, 9.2, 1.02], [2.52, 9.14, 9.7], [7.95, 7.12, 6.42], [5.02, 10.22, 4.83], [4.05, 0.06, 0.22], [6.1, 6.91, 1.59], [4.19, 4.36, 8.47], [9.51, 7.0, 8.82], [9.53, 4.67, 7.66], [1.6, 1.42, 4.35], [0.89, 5.33, 1.29], [5.01, 2.74, 10.32], [0.98, 4.2, 5.9], [3.67, 8.17, 5.73], [6.21, 3.81, 6.36], [1.53, 7.81, 7.53]], "Si": [[5.92, 9.46, 3.74], [9.07, 6.32, 3.63], [9.79, 10.71, 7.02], [6.66, 3.09, 2.13], [6.13, 8.43, 1.14], [7.17, 2.94, 5.45], [4.34, 9.64, 6.22], [2.36, 7.77, 8.9], [2.49, 2.43, 3.5], [6.88, 6.85, 5.28], [4.11, 4.0, 10.04], [1.67, 6.7, 0.92], [9.44, 3.64, 8.96], [0.28, 9.33, 1.15], [2.54, 10.56, 10.52], [2.24, 4.25, 7.1]]}}, "density": {"method": "The volume that VASP's r²SCAN+rVV10 gave after the learned potential's quench.", "known_error": "It was 4% from the measured density (root mean square) in 45 oxide glasses and dense films.", "g_per_cm3": 2.78}, "thermal_conductivity": {"method": "Calculated by the harmonic theory of Allen and Feldman, in r²SCAN+rVV10 without spin, by our plane-wave PAW DFT code. That relaxed the cell's atoms again at its volume, to 0.003 eV/Å, and found its force constants by perturbation theory, at 500 eV and Γ. They were interpolated to 4×4×4 wavevectors, with the long-ranged forces of the Born charges. A mode's diffusivity sums its couplings to the others by the heat flux, and we gave that sum's delta function a Gaussian's standard deviation of 1.5 meV, which is four spacings of the lower half of the modes. The modes have Bose–Einstein statistics, and the structure is frozen at every temperature. Anharmonicity, the long free paths of sound waves, any electrons' heat and a film's interfaces are left out.", "known_error": "It usually reads low, and it failed its check on films. For about 55 bulk oxide glasses at room temperature, it gave a median 0.8 of the measured value, and 0.65 to 1.1 for eight in ten. About a quarter of those were measured as diffusivities, which we multiplied by our own heat capacities. For 19 oxide and nitride films the median was 0.8 too, but that range was 0.5 to 1.6, and it predicted the changes between one laboratory's films no better than assuming none. In–Zn and In–Ga–Zn oxides read 0.45 to 0.75, and no oxide of Hf or Zr could be checked. Other temperatures are nearly unchecked, and the cold values can be much lower still, as Si₃N₄'s was at 100 K.", "at_300_k_w_per_m_k": 1.15, "along_x_y_and_z_at_300_k_w_per_m_k": [1.17, 1.14, 1.13], "by_temperature_w_per_m_k": {"100 K": 0.506, "150 K": 0.749, "200 K": 0.924, "250 K": 1.05, "300 K": 1.15, "400 K": 1.27, "500 K": 1.35, "600 K": 1.4}}, "dielectric_response": {"method": "Perturbation theory in r²SCAN+rVV10 by our DFT code, on a shifted 2×2×2 mesh, with the ions' part from the harmonic modes at Γ. One soft mode can dominate that part in a cell.", "known_error": "These weren't themselves checked against measurements. In 356 oxide cells both constants were a median 2% above those of a method in VASP, whose static constant erred by about 25% against measured oxides. That one was 1.6 to 1.8 times too high for five of nine films with much La or Zr, and only 0.4 to 0.6 of the four highest measured constants, those of Nb₂O₅, SrTa₂O₆, LaLuO₃ and a bismuth borate.", "electronic_dielectric_constant": 2.54, "static_dielectric_constant": 6.58, "mean_born_charges_e": {"Al": 2.77, "O": -1.72, "Si": 3.18}}, "run_times": ["r²SCAN+rVV10 relaxation, perturbation theory with a field and Allen–Feldman sums in our DFT code (103 atoms): 361 s on 16 vCPUs (AMD EPYC)."]}